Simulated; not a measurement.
{"series": "recombinative desorption, as the site changes (reaction: H* + H* → H₂(g); crystal: Si; face: (001)-2×1; cover of the other sites: H; a guest atom: with one Ge atom just under the site)", "what_changes": "the site", "about": "These values are gathered from the members' own records, and the series may have further members that aren't given here. A pair of members is compared in the methods that have both. The methods disagree on it if two put it in opposite orders, each by more than any stated margin, and it's otherwise too close to tell if one is within that margin. Signs are counted likewise. A percentage is null where the mean size is within the margin. Agreement between methods doesn't show that they're right.", "quantities": [{"quantity": "the barrier from the lowest earlier minimum on the surface to the saddle, in eV", "methods_and_checks": [{"for": ["at neighbouring atoms of two dimers in one row (Si–H and Si–H)"], "about": "Plane-wave PAW DFT on slabs in the DFT code, with no zero-point terms. A learned potential proposed the structures, r²SCAN+rVV10 converged them, and any other method is a single point on those. This sort of step missed our check against measurements. Against 6 measured barriers to the desorption of H₂ from Si, Ge and diamond, and of HCl and HBr from Ge, with zero-point terms added and the lowest of our mechanisms for each, r²SCAN+rVV10 was off by 0.33 eV on average (15% of their mean size), and too high in 4. On the same structures the error was 0.34 eV (15%) in HSE06-D3(BJ), 0.43 eV (19%) in rev-vdW-DF2, 0.49 eV (21%) in RPBE. Of 8 differences over 0.3 eV between those cases, r²SCAN+rVV10 had the right sign in 8, and was off by 0.63 eV (39%) on average. Most of the references rest on desorption peaks with an assumed prefactor, and are uncertain by about 15%. The largest misses, on diamond, are each for one mechanism. RPBE has no dispersion term, so can put a state that dispersion binds, as it does a large adsorbed molecule, far too high. The methods' agreement is therefore also counted without it."}, {"for": ["at the two atoms of one dimer (Si–H and Si–H)"], "about": "Plane-wave PAW DFT on slabs in the DFT code, with no zero-point terms. A learned potential proposed the structures, r²SCAN+rVV10 converged them, and any other method is a single point on those. This sort of step missed our check against measurements. Against 6 measured barriers to the desorption of H₂ from Si, Ge and diamond, and of HCl and HBr from Ge, with zero-point terms added and the lowest of our mechanisms for each, r²SCAN+rVV10 was off by 0.33 eV on average (15% of their mean size), and too high in 4. On the same structures the error was 0.34 eV (15%) in HSE06-D3(BJ), 0.43 eV (19%) in rev-vdW-DF2, 0.49 eV (21%) in RPBE. Of 8 differences over 0.3 eV between those cases, r²SCAN+rVV10 had the right sign in 8, and was off by 0.63 eV (39%) on average. Most of the references rest on desorption peaks with an assumed prefactor, and are uncertain by about 15%. The largest misses, on diamond, are each for one mechanism. RPBE has no dispersion term, so can put a state that dispersion binds, as it does a large adsorbed molecule, far too high. The methods' agreement is therefore also counted without it. A value “on a cluster” is a hybrid's on the slab, corrected to the named method on a cluster that is cut from it, and so isn't independent of that hybrid's."}], "members": [{"member": "at neighbouring atoms of two dimers in one row (Si–H and Si–H)", "r²SCAN+rVV10": 2.33, "HSE06-D3(BJ)": 2.3, "rev-vdW-DF2": 2.08, "RPBE": 2.12, "ωB97M-V": 2.82}, {"member": "at the two atoms of one dimer (Si–H and Si–H)", "r²SCAN+rVV10": 2.68, "CCSD(T) on a cluster": 2.93, "HSE06-D3(BJ)": 2.64, "rev-vdW-DF2": 2.51, "RPBE": 2.53, "ωB97M-V": 2.92}], "agreement": {"margin": 0.03, "all methods but RPBE and CCSD(T) on a cluster": {"on_each_member's_sign": {"agree": 2, "disagree": 0}, "on_each_pair's_order": {"agree": 1, "disagree": 0}}, "all methods": {"on_each_member's_sign": {"agree": 2, "disagree": 0}, "on_each_pair's_order": {"agree": 1, "disagree": 0}}, "HSE06-D3(BJ) against r²SCAN+rVV10": {"on_each_member's_sign": {"agree": 2, "disagree": 0}, "on_each_pair's_order": {"agree": 1, "disagree": 0}, "mean_difference": -0.035, "mean_absolute_difference_as_percent_of_the_mean_size": 1.4, "mean_absolute_difference_in_changes_between_members_as_percent_of_their_mean_size": 2.9}, "rev-vdW-DF2 against r²SCAN+rVV10": {"on_each_member's_sign": {"agree": 2, "disagree": 0}, "on_each_pair's_order": {"agree": 1, "disagree": 0}, "mean_difference": -0.21, "mean_absolute_difference_as_percent_of_the_mean_size": 8.4, "mean_absolute_difference_in_changes_between_members_as_percent_of_their_mean_size": 22.9}, "ωB97M-V against r²SCAN+rVV10": {"on_each_member's_sign": {"agree": 2, "disagree": 0}, "on_each_pair's_order": {"agree": 1, "disagree": 0}, "mean_difference": 0.365, "mean_absolute_difference_as_percent_of_the_mean_size": 14.6, "mean_absolute_difference_in_changes_between_members_as_percent_of_their_mean_size": 71.4}, "RPBE against r²SCAN+rVV10": {"on_each_member's_sign": {"agree": 2, "disagree": 0}, "on_each_pair's_order": {"agree": 1, "disagree": 0}, "mean_difference": -0.18, "mean_absolute_difference_as_percent_of_the_mean_size": 7.2, "mean_absolute_difference_in_changes_between_members_as_percent_of_their_mean_size": 17.1}}}, {"quantity": "the largest rise on the whole way from the reactants to the products, any desorption included, in eV", "methods_and_checks": [{"for": ["at neighbouring atoms of two dimers in one row (Si–H and Si–H)"], "about": "Plane-wave PAW DFT on slabs in the DFT code, with no zero-point terms. A learned potential proposed the structures, r²SCAN+rVV10 converged them, and any other method is a single point on those. This sort of step missed our check against measurements. Against 6 measured barriers to the desorption of H₂ from Si, Ge and diamond, and of HCl and HBr from Ge, with zero-point terms added and the lowest of our mechanisms for each, r²SCAN+rVV10 was off by 0.33 eV on average (15% of their mean size), and too high in 4. On the same structures the error was 0.34 eV (15%) in HSE06-D3(BJ), 0.43 eV (19%) in rev-vdW-DF2, 0.49 eV (21%) in RPBE. Of 8 differences over 0.3 eV between those cases, r²SCAN+rVV10 had the right sign in 8, and was off by 0.63 eV (39%) on average. Most of the references rest on desorption peaks with an assumed prefactor, and are uncertain by about 15%. The largest misses, on diamond, are each for one mechanism. RPBE has no dispersion term, so can put a state that dispersion binds, as it does a large adsorbed molecule, far too high. The methods' agreement is therefore also counted without it."}, {"for": ["at the two atoms of one dimer (Si–H and Si–H)"], "about": "Plane-wave PAW DFT on slabs in the DFT code, with no zero-point terms. A learned potential proposed the structures, r²SCAN+rVV10 converged them, and any other method is a single point on those. This sort of step missed our check against measurements. Against 6 measured barriers to the desorption of H₂ from Si, Ge and diamond, and of HCl and HBr from Ge, with zero-point terms added and the lowest of our mechanisms for each, r²SCAN+rVV10 was off by 0.33 eV on average (15% of their mean size), and too high in 4. On the same structures the error was 0.34 eV (15%) in HSE06-D3(BJ), 0.43 eV (19%) in rev-vdW-DF2, 0.49 eV (21%) in RPBE. Of 8 differences over 0.3 eV between those cases, r²SCAN+rVV10 had the right sign in 8, and was off by 0.63 eV (39%) on average. Most of the references rest on desorption peaks with an assumed prefactor, and are uncertain by about 15%. The largest misses, on diamond, are each for one mechanism. RPBE has no dispersion term, so can put a state that dispersion binds, as it does a large adsorbed molecule, far too high. The methods' agreement is therefore also counted without it. A value “on a cluster” is a hybrid's on the slab, corrected to the named method on a cluster that is cut from it, and so isn't independent of that hybrid's."}], "members": [{"member": "at neighbouring atoms of two dimers in one row (Si–H and Si–H)", "r²SCAN+rVV10": 2.33, "HSE06-D3(BJ)": 2.34, "rev-vdW-DF2": 2.25, "RPBE": 2.12, "ωB97M-V": 2.82}, {"member": "at the two atoms of one dimer (Si–H and Si–H)", "r²SCAN+rVV10": 2.68, "CCSD(T) on a cluster": 2.93, "HSE06-D3(BJ)": 2.64, "rev-vdW-DF2": 2.51, "RPBE": 2.53, "ωB97M-V": 2.92}], "agreement": {"margin": 0.03, "all methods but RPBE and CCSD(T) on a cluster": {"on_each_member's_sign": {"agree": 2, "disagree": 0}, "on_each_pair's_order": {"agree": 1, "disagree": 0}}, "all methods": {"on_each_member's_sign": {"agree": 2, "disagree": 0}, "on_each_pair's_order": {"agree": 1, "disagree": 0}}, "HSE06-D3(BJ) against r²SCAN+rVV10": {"on_each_member's_sign": {"agree": 2, "disagree": 0}, "on_each_pair's_order": {"agree": 1, "disagree": 0}, "mean_difference": -0.015, "mean_absolute_difference_as_percent_of_the_mean_size": 1.0, "mean_absolute_difference_in_changes_between_members_as_percent_of_their_mean_size": 14.3}, "rev-vdW-DF2 against r²SCAN+rVV10": {"on_each_member's_sign": {"agree": 2, "disagree": 0}, "on_each_pair's_order": {"agree": 1, "disagree": 0}, "mean_difference": -0.125, "mean_absolute_difference_as_percent_of_the_mean_size": 5.0, "mean_absolute_difference_in_changes_between_members_as_percent_of_their_mean_size": 25.7}, "ωB97M-V against r²SCAN+rVV10": {"on_each_member's_sign": {"agree": 2, "disagree": 0}, "on_each_pair's_order": {"agree": 1, "disagree": 0}, "mean_difference": 0.365, "mean_absolute_difference_as_percent_of_the_mean_size": 14.6, "mean_absolute_difference_in_changes_between_members_as_percent_of_their_mean_size": 71.4}, "RPBE against r²SCAN+rVV10": {"on_each_member's_sign": {"agree": 2, "disagree": 0}, "on_each_pair's_order": {"agree": 1, "disagree": 0}, "mean_difference": -0.18, "mean_absolute_difference_as_percent_of_the_mean_size": 7.2, "mean_absolute_difference_in_changes_between_members_as_percent_of_their_mean_size": 17.1}}}, {"quantity": "the reaction energy, in eV", "methods_and_checks": [{"for": ["at neighbouring atoms of two dimers in one row (Si–H and Si–H)"], "about": "Plane-wave PAW DFT on slabs in the DFT code, with no zero-point terms. A learned potential proposed the structures, r²SCAN+rVV10 converged them, and any other method is a single point on those. This sort of step missed our check against measurements. Against 6 measured barriers to the desorption of H₂ from Si, Ge and diamond, and of HCl and HBr from Ge, with zero-point terms added and the lowest of our mechanisms for each, r²SCAN+rVV10 was off by 0.33 eV on average (15% of their mean size), and too high in 4. On the same structures the error was 0.34 eV (15%) in HSE06-D3(BJ), 0.43 eV (19%) in rev-vdW-DF2, 0.49 eV (21%) in RPBE. Of 8 differences over 0.3 eV between those cases, r²SCAN+rVV10 had the right sign in 8, and was off by 0.63 eV (39%) on average. Most of the references rest on desorption peaks with an assumed prefactor, and are uncertain by about 15%. The largest misses, on diamond, are each for one mechanism. RPBE has no dispersion term, so can put a state that dispersion binds, as it does a large adsorbed molecule, far too high. The methods' agreement is therefore also counted without it."}, {"for": ["at the two atoms of one dimer (Si–H and Si–H)"], "about": "Plane-wave PAW DFT on slabs in the DFT code, with no zero-point terms. A learned potential proposed the structures, r²SCAN+rVV10 converged them, and any other method is a single point on those. This sort of step missed our check against measurements. Against 6 measured barriers to the desorption of H₂ from Si, Ge and diamond, and of HCl and HBr from Ge, with zero-point terms added and the lowest of our mechanisms for each, r²SCAN+rVV10 was off by 0.33 eV on average (15% of their mean size), and too high in 4. On the same structures the error was 0.34 eV (15%) in HSE06-D3(BJ), 0.43 eV (19%) in rev-vdW-DF2, 0.49 eV (21%) in RPBE. Of 8 differences over 0.3 eV between those cases, r²SCAN+rVV10 had the right sign in 8, and was off by 0.63 eV (39%) on average. Most of the references rest on desorption peaks with an assumed prefactor, and are uncertain by about 15%. The largest misses, on diamond, are each for one mechanism. RPBE has no dispersion term, so can put a state that dispersion binds, as it does a large adsorbed molecule, far too high. The methods' agreement is therefore also counted without it. A value “on a cluster” is a hybrid's on the slab, corrected to the named method on a cluster that is cut from it, and so isn't independent of that hybrid's."}], "members": [{"member": "at neighbouring atoms of two dimers in one row (Si–H and Si–H)", "r²SCAN+rVV10": 2.32, "HSE06-D3(BJ)": 2.34, "rev-vdW-DF2": 2.25, "RPBE": 2.1, "ωB97M-V": 2.73}, {"member": "at the two atoms of one dimer (Si–H and Si–H)", "r²SCAN+rVV10": 2.21, "CCSD(T) on a cluster": 2.26, "HSE06-D3(BJ)": 2.18, "rev-vdW-DF2": 1.94, "RPBE": 1.83, "ωB97M-V": 2.37}], "agreement": {"margin": 0.03, "all methods but RPBE and CCSD(T) on a cluster": {"on_each_member's_sign": {"agree": 2, "disagree": 0}, "on_each_pair's_order": {"agree": 1, "disagree": 0}}, "all methods": {"on_each_member's_sign": {"agree": 2, "disagree": 0}, "on_each_pair's_order": {"agree": 1, "disagree": 0}}, "HSE06-D3(BJ) against r²SCAN+rVV10": {"on_each_member's_sign": {"agree": 2, "disagree": 0}, "on_each_pair's_order": {"agree": 1, "disagree": 0}, "mean_difference": -0.005, "mean_absolute_difference_as_percent_of_the_mean_size": 1.1, "mean_absolute_difference_in_changes_between_members_as_percent_of_their_mean_size": 45.5}, "rev-vdW-DF2 against r²SCAN+rVV10": {"on_each_member's_sign": {"agree": 2, "disagree": 0}, "on_each_pair's_order": {"agree": 1, "disagree": 0}, "mean_difference": -0.17, "mean_absolute_difference_as_percent_of_the_mean_size": 7.5, "mean_absolute_difference_in_changes_between_members_as_percent_of_their_mean_size": 181.8}, "ωB97M-V against r²SCAN+rVV10": {"on_each_member's_sign": {"agree": 2, "disagree": 0}, "on_each_pair's_order": {"agree": 1, "disagree": 0}, "mean_difference": 0.285, "mean_absolute_difference_as_percent_of_the_mean_size": 12.6, "mean_absolute_difference_in_changes_between_members_as_percent_of_their_mean_size": 227.3}, "RPBE against r²SCAN+rVV10": {"on_each_member's_sign": {"agree": 2, "disagree": 0}, "on_each_pair's_order": {"agree": 1, "disagree": 0}, "mean_difference": -0.3, "mean_absolute_difference_as_percent_of_the_mean_size": 13.2, "mean_absolute_difference_in_changes_between_members_as_percent_of_their_mean_size": 145.5}}}]}